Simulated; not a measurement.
{"series": "Binding of L, with a charge of −1, to give Ce(III) with 2 × L, at a net charge of +1", "what_changes": "the ligand L", "about": "These values are gathered from the members' own records, and the series may have further members that aren't given here. A pair of members is compared in the methods that have both. The methods disagree on it if two put it in opposite orders, each by more than any stated margin, and it's otherwise too close to tell if one is within that margin. Signs are counted likewise. A percentage is null where the mean size is within the margin. Agreement between methods doesn't show that they're right.", "quantities": [{"quantity": "log₁₀ K of binding, with 12 outer waters", "methods_and_checks": ["Single points in def2-TZVPD and SMD water, with any CCSD(T) in a local approximation (DLPNO) and near its basis limit, on B3LYP-D4's structures and vibrations of the lowest forms that a learned potential proposed, at 25 °C. Any CCSD(T) has ωB97M-V's outer waters. All methods share their arrangements, which scatter by about 6 kJ/mol a solute, so small differences between members may be chance. Against 553 binding constants that were measured, or follow from measured constants, ωB97M-V's values with 12 outer waters were 2.5 powers of ten off on average (50% of their mean size), with a mean error of +1.8. The other methods' average misses were: PBE0-D3(BJ) 3.3, r²SCAN-D4 2.9, CCSD(T) 2.5 (on 131). Between like-charged cases that differ only in the ion or the ligand, the 2741 changes were off by 67% of their measured mean size, and 92% of the 1754 of a power of ten or more had the right sign. Within one oxidation state, the 2708 changes were off by 67% of their measured mean size, and 92% of the 1736 of a power of ten or more had the right sign. The check of ωB97M-V, whose marks were 2 powers of ten, 50% and 85%, was missed."], "members": [{"member": "acetate, as C₂H₃O₂⁻", "note": "[Ce(C₂H₃O₂)(H₂O)₇]²⁺ + C₂H₃O₂⁻ ⇌ [Ce(C₂H₃O₂)₂(H₂O)₆]⁺ + H₂O.", "ωB97M-V": 3.2, "PBE0-D3(BJ)": 4.5, "r²SCAN-D4": 2.8}, {"member": "acetylacetonate, as C₅H₇O₂⁻", "note": "[Ce(C₅H₇O₂)(H₂O)₆]²⁺ + C₅H₇O₂⁻ ⇌ [Ce(C₅H₇O₂)₂(H₂O)₄]⁺ + 2 H₂O.", "ωB97M-V": 9.0, "PBE0-D3(BJ)": 9.7, "r²SCAN-D4": 8.9}, {"member": "fluoride, as F⁻", "note": "[CeF(H₂O)₇]²⁺ + F⁻ ⇌ [CeF₂(H₂O)₆]⁺ + H₂O. Its record lists a doubt.", "ωB97M-V": 5.4, "PBE0-D3(BJ)": 4.3, "r²SCAN-D4": 4.5}, {"member": "glycinate, as C₂H₄NO₂⁻", "note": "[Ce(C₂H₄NO₂)(H₂O)₇]²⁺ + C₂H₄NO₂⁻ ⇌ [Ce(C₂H₄NO₂)₂(H₂O)₅]⁺ + 2 H₂O.", "ωB97M-V": 2.3, "PBE0-D3(BJ)": 3.8, "r²SCAN-D4": 1.2}, {"member": "peroxide, as HO₂⁻", "note": "[Ce(HO₂)(H₂O)₆]²⁺ + HO₂⁻ ⇌ [Ce(HO₂)₂(H₂O)₅]⁺ + H₂O.", "ωB97M-V": 4.4, "PBE0-D3(BJ)": 4.8, "r²SCAN-D4": 4.6}, {"member": "phosphate, as H₂PO₄⁻", "note": "[Ce(H₂PO₄)(H₂O)₇]²⁺ + H₂PO₄⁻ ⇌ [Ce(H₂PO₄)₂(H₂O)₆]⁺ + H₂O.", "ωB97M-V": 4.3, "PBE0-D3(BJ)": 5.1, "r²SCAN-D4": 4.6}, {"member": "silicate, as H₃SiO₄⁻", "note": "[Ce(H₃SiO₄)(H₂O)₇]²⁺ + H₃SiO₄⁻ ⇌ [Ce(H₃SiO₄)₂(H₂O)₆]⁺ + H₂O.", "ωB97M-V": 4.0, "PBE0-D3(BJ)": 2.9, "r²SCAN-D4": 3.3}], "agreement": {"margin": 0.5, "all methods": {"on_each_member's_sign": {"agree": 7, "disagree": 0}, "on_each_pair's_order": {"agree": 11, "disagree": 3, "too_close_to_tell": 7}}, "PBE0-D3(BJ) against ωB97M-V": {"on_each_member's_sign": {"agree": 7, "disagree": 0}, "on_each_pair's_order": {"agree": 11, "disagree": 3, "too_close_to_tell": 7}, "mean_difference": 0.357, "mean_absolute_difference_as_percent_of_the_mean_size": 21.2, "mean_absolute_difference_in_changes_between_members_as_percent_of_their_mean_size": 52.2}, "r²SCAN-D4 against ωB97M-V": {"on_each_member's_sign": {"agree": 7, "disagree": 0}, "on_each_pair's_order": {"agree": 15, "disagree": 0, "too_close_to_tell": 6}, "mean_difference": -0.386, "mean_absolute_difference_as_percent_of_the_mean_size": 11.3, "mean_absolute_difference_in_changes_between_members_as_percent_of_their_mean_size": 28.1}}}, {"quantity": "log₁₀ K of binding, with no outer waters", "methods_and_checks": ["Single points in def2-TZVPD and SMD water, with any CCSD(T) in a local approximation (DLPNO) and near its basis limit, on B3LYP-D4's structures and vibrations of the lowest forms that a learned potential proposed, at 25 °C. Each species' form was chosen by ωB97M-V, allowing for outer waters, and so needn't be its lowest without them, or in another method. Against 553 binding constants that were measured, or follow from measured constants, ωB97M-V's values with no outer waters were 9.3 powers of ten off on average (185% of their mean size), with a mean error of +9.3. The other methods' average misses were: PBE0-D3(BJ) 10.0, r²SCAN-D4 10.1, LC-ωPBE-D3(BJ) 10.4, CCSD(T) 9.1 (on 188). Between like-charged cases that differ only in the ion or the ligand, the 2741 changes were off by 121% of their measured mean size, and 93% of the 1754 of a power of ten or more had the right sign. Within one oxidation state, the 2708 changes were off by 120% of their measured mean size, and 93% of the 1736 of a power of ten or more had the right sign. The check of ωB97M-V, whose marks were 2 powers of ten, 50% and 85%, was missed."], "members": [{"member": "acetate, as C₂H₃O₂⁻", "note": "[Ce(C₂H₃O₂)(H₂O)₇]²⁺ + C₂H₃O₂⁻ ⇌ [Ce(C₂H₃O₂)₂(H₂O)₆]⁺ + H₂O.", "ωB97M-V": 6.3, "PBE0-D3(BJ)": 6.4, "r²SCAN-D4": 7.1, "LC-ωPBE-D3(BJ)": 5.8}, {"member": "acetylacetonate, as C₅H₇O₂⁻", "note": "[Ce(C₅H₇O₂)(H₂O)₇]²⁺ + C₅H₇O₂⁻ ⇌ [Ce(C₅H₇O₂)₂(H₂O)₄]⁺ + 3 H₂O.", "ωB97M-V": 11.1, "PBE0-D3(BJ)": 11.5, "r²SCAN-D4": 10.8, "LC-ωPBE-D3(BJ)": 12.5}, {"member": "chloride, as Cl⁻", "note": "[CeCl(H₂O)₇]²⁺ + Cl⁻ ⇌ [CeCl₂(H₂O)₇]⁺.", "ωB97M-V": 4.1, "PBE0-D3(BJ)": 4.0, "r²SCAN-D4": 4.8, "LC-ωPBE-D3(BJ)": 3.3}, {"member": "fluoride, as F⁻", "note": "[CeF(H₂O)₇]²⁺ + F⁻ ⇌ [CeF₂(H₂O)₆]⁺ + H₂O. Its record lists a doubt.", "ωB97M-V": 15.0, "PBE0-D3(BJ)": 15.3, "r²SCAN-D4": 16.5, "LC-ωPBE-D3(BJ)": 14.5}, {"member": "glycinate, as C₂H₄NO₂⁻", "note": "[Ce(C₂H₄NO₂)(H₂O)₇]²⁺ + C₂H₄NO₂⁻ ⇌ [Ce(C₂H₄NO₂)₂(H₂O)₅]⁺ + 2 H₂O.", "ωB97M-V": 8.0, "PBE0-D3(BJ)": 9.4, "r²SCAN-D4": 7.6, "LC-ωPBE-D3(BJ)": 9.9}, {"member": "peroxide, as HO₂⁻", "note": "[Ce(HO₂)(H₂O)₆]²⁺ + HO₂⁻ ⇌ [Ce(HO₂)₂(H₂O)₅]⁺ + H₂O.", "ωB97M-V": 10.4, "PBE0-D3(BJ)": 10.4, "r²SCAN-D4": 11.5, "LC-ωPBE-D3(BJ)": 9.8}, {"member": "phosphate, as H₂PO₄⁻", "note": "[Ce(H₂PO₄)(H₂O)₇]²⁺ + H₂PO₄⁻ ⇌ [Ce(H₂PO₄)₂(H₂O)₆]⁺ + H₂O.", "ωB97M-V": 8.7, "PBE0-D3(BJ)": 9.1, "r²SCAN-D4": 9.9, "LC-ωPBE-D3(BJ)": 9.1}, {"member": "silicate, as H₃SiO₄⁻", "note": "[Ce(H₃SiO₄)(H₂O)₇]²⁺ + H₃SiO₄⁻ ⇌ [Ce(H₃SiO₄)₂(H₂O)₆]⁺ + H₂O.", "ωB97M-V": 8.9, "PBE0-D3(BJ)": 10.2, "r²SCAN-D4": 10.1, "LC-ωPBE-D3(BJ)": 9.5}], "agreement": {"margin": 0.5, "all methods": {"on_each_member's_sign": {"agree": 8, "disagree": 0}, "on_each_pair's_order": {"agree": 21, "disagree": 2, "too_close_to_tell": 5}}, "PBE0-D3(BJ) against ωB97M-V": {"on_each_member's_sign": {"agree": 8, "disagree": 0}, "on_each_pair's_order": {"agree": 25, "disagree": 0, "too_close_to_tell": 3}, "mean_difference": 0.475, "mean_absolute_difference_as_percent_of_the_mean_size": 5.5, "mean_absolute_difference_in_changes_between_members_as_percent_of_their_mean_size": 16.7}, "r²SCAN-D4 against ωB97M-V": {"on_each_member's_sign": {"agree": 8, "disagree": 0}, "on_each_pair's_order": {"agree": 25, "disagree": 1, "too_close_to_tell": 2}, "mean_difference": 0.725, "mean_absolute_difference_as_percent_of_the_mean_size": 9.9, "mean_absolute_difference_in_changes_between_members_as_percent_of_their_mean_size": 21.0}, "LC-ωPBE-D3(BJ) against ωB97M-V": {"on_each_member's_sign": {"agree": 8, "disagree": 0}, "on_each_pair's_order": {"agree": 23, "disagree": 1, "too_close_to_tell": 4}, "mean_difference": 0.238, "mean_absolute_difference_as_percent_of_the_mean_size": 9.2, "mean_absolute_difference_in_changes_between_members_as_percent_of_their_mean_size": 30.7}}}, {"quantity": "the product's shortest bond from the centre to that ligand, in Å", "methods_and_checks": ["B3LYP-D4 in C-PCM water, with no outer waters. Each species' form was chosen by ωB97M-V, allowing for outer waters, and so needn't be its lowest without them, or in another method."], "members": [{"member": "acetate, as C₂H₃O₂⁻", "note": "In [Ce(C₂H₃O₂)₂(H₂O)₆]⁺.", "B3LYP-D4": 2.524}, {"member": "acetylacetonate, as C₅H₇O₂⁻", "note": "In [Ce(C₅H₇O₂)₂(H₂O)₄]⁺.", "B3LYP-D4": 2.412}, {"member": "chloride, as Cl⁻", "note": "In [CeCl₂(H₂O)₇]⁺.", "B3LYP-D4": 2.917}, {"member": "fluoride, as F⁻", "note": "In [CeF₂(H₂O)₆]⁺.", "B3LYP-D4": 2.221}, {"member": "glycinate, as C₂H₄NO₂⁻", "note": "In [Ce(C₂H₄NO₂)₂(H₂O)₅]⁺.", "B3LYP-D4": 2.471}, {"member": "peroxide, as HO₂⁻", "note": "In [Ce(HO₂)₂(H₂O)₅]⁺.", "B3LYP-D4": 2.339}, {"member": "phosphate, as H₂PO₄⁻", "note": "In [Ce(H₂PO₄)₂(H₂O)₆]⁺.", "B3LYP-D4": 2.416}, {"member": "silicate, as H₃SiO₄⁻", "note": "In [Ce(H₃SiO₄)₂(H₂O)₆]⁺.", "B3LYP-D4": 2.314}]}]}